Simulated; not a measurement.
{"formula": "Ba8IrF2", "space_group": "C2/m", "property": "magnetic moments under pressure", "method": {"name": "r²SCAN+rVV10, from cells of slightly less and more volume with the shape and atoms relaxed, at 0 K", "program": "dft", "known_error": "In our tests of r²SCAN on three strongly magnetic metals, the net moment's fall with pressure was within 12% of the measured one in two of them, but three times too small in YFe₂, and in 29 crystals whose d ln m/d ln V was 1 or more, another meta-GGA found no magnetic order in half, and typically differed by a factor of two in the rest."}, "notes": ["Its molecules, chains or layers are only weakly bound to one another, so the modulus, and any slope per GPa, is rough.", "The values leave out spin–orbit coupling.", "The remaining notes are on the crystal's structure and ground state.", "r²SCAN+rVV10 can give a metal moments that are too large, or that the real one lacks, and can choose the wrong order."], "structure": {"cell": {"a": 15.262, "b": 9.471, "c": 7.358, "beta": 91.4}, "sites": [["Ba", "4i", 0.1525, 0, 0.279], ["Ba", "4i", 0.3452, 0, 0.7202], ["Ba", "8j", 0.0953, 0.2179, 0.7792], ["Ir", "2a", 0, 0, 0], ["F", "4i", 0.1815, 0, 0.644]], "relaxed_in": "r²SCAN+rVV10", "starting_structure": "a calculated one from the Alexandria database"}, "values": {"log_moment_slope_with_log_volume": -0.48, "hydrostatic_bulk_modulus_GPa": 11.6}, "ground_state": {"method": "r²SCAN+rVV10", "program": "dft", "energy_above_hull_meV_per_atom": 54, "magnetic_order": "ferromagnetic", "kind_of_order_is_decided_in_this_method": false}, "notes_on_the_results": {"notes": ["With 2% less and more volume (steps of 0.02 in ln V), and the shape and atoms relaxed, in the same magnetic order, the pressure changes by +0.24 and −0.23 GPa, which is a bulk modulus of 11.6 GPa. Each 1% of volume changes a by 0.24%, b by 0.43% and c by 0.34%, and the angles too.", "The integral of the spin density's size, which is 0.32 μB per atom, changes by +1.02% when squeezed and by −0.92% when stretched, so d ln m/d ln V is −0.48. The net moment changes by +0.056 and −0.050 μB per formula unit."]}, "run_times": {"this_property": ["r²SCAN+rVV10 relaxation in a fixed cell, 9 runs (11 atoms, 192 k-points, spin-polarised): from 1.8 min (2 steps) to 3.7 min (4 steps) on 16 vCPUs (Intel Xeon), summing to 24 min."]}}